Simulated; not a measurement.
{"formula": "Sr2PaS4", "space_group": "Pbam", "property": "Bader charges", "method": {"name": "r²SCAN+rVV10, with Bader's analysis of the density", "program": "our DFT code", "known_error": "In our tests on over 100 crystals, our DFT code's and VASP's mean charges of an element differed by 0.01 e in the median, and by about 0.3 e at most, in perchlorates, where our DFT code's match a calculation with all the electrons."}, "notes": ["Sites are numbered by element in the order of the structure's list, and are given only where an element's atoms differ by 0.05 e or more.", "A Bader charge is not an oxidation state: in a salt it's usually smaller, and in an alloy it also counts how the atoms share the space.", "Our own script averages the atoms' charges, and gives any maximum of the density on a bond between two like atoms of a non-metal or metalloid to those atoms.", "The values leave out spin–orbit coupling.", "The remaining notes are on the crystal's structure and ground state.", "Few compounds of Pa have been made, so a missing competing phase is likelier than usual.", "A partly filled 5f shell has several states in r²SCAN, and a calculation can end in one that is up to 0.1 eV per atom above the lowest, with another gap and another ranking of the magnetic orders.", "r²SCAN puts the filled 5f levels of protactinium too high and the empty ones too low, so the real gap may be much wider than r²SCAN's.", "With spin–orbit coupling a gap in r²SCAN+rVV10 is usually too narrow, so it needn't be nearer the real one than the gap without.", "r²SCAN+rVV10 can choose the wrong magnetic order, or give one to a crystal that really has none."], "caution": "The crystal's structure or ground state is in some doubt; see the notes after the results.", "values": {"mean_charges_e": {"Sr": 1.54, "Pa": 2.26, "S": -1.33}, "charges_of_unlike_sites_e": {"S1": -1.31, "S2": -1.36}, "mean_basin_volumes_Å3": {"Sr": 19.2, "Pa": 20.4, "S": 32.4}}, "structure": {"cell": {"a": 7.357, "b": 12.117, "c": 4.23}, "sites": [["Sr", "4g", 0.0842, 0.3165, 0], ["Pa", "2b", 0, 0, 0.5], ["S", "4g", 0.2339, 0.0476, 0], ["S", "4h", 0.1347, 0.7938, 0.5]], "relaxed_in": "r²SCAN+rVV10", "starting_structure": "a calculated one from the Alexandria database"}, "ground_state": {"method": "r²SCAN+rVV10", "program": "our DFT code", "energy_above_hull_meV_per_atom": 19, "magnetic_order": "antiferromagnetic", "kind_of_order_is_decided_in_this_method": false}, "notes_on_the_results": {"notes": ["The remaining notes are on the crystal's structure and ground state.", "The ground state's moments on protactinium are the spins alone, without the orbital moments that spin–orbit coupling brings. The real moments on protactinium, and their order, may be quite different, or they may vanish.", "The magnetic order is undecided, since the lowest states are too close to rank with confidence.", "The gap depends on the order: in r²SCAN+rVV10 and on the same k-points, another state, with a net moment of 1.0 μB per formula unit, has a gap that is 0.18 eV narrower."]}, "run_times": {"this_property": ["Our DFT code, r²SCAN+rVV10 single point with Bader charges (28 atoms, 120 k-points, spin-polarised): 2.5 min on 16 vCPUs (Intel Xeon)."]}}